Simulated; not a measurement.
{"formula": "Cs2AgNpI6", "space_group": "P-3m1", "property": "magnetic ground state among collinear orders", "method": {"name": "r²SCAN+rVV10", "program": "dft", "known_error": "On compounds of Ce, Yb and the actinides in our tests, it told rightly whether a magnet has a net moment or is an antiferromagnet in 29 of 41, and gave moments to 30 of 43 that have no magnetic order."}, "notes": ["The moments are spins alone, and a site's is that within a sphere whose radius is about 0.4 of its atom's shortest bond.", "The values with spin–orbit coupling rest on a further run, with no atom moved and the spins started along c. All the others leave it out. A small change in an actinide's spin doesn't show that the coupling matters little.", "A partly filled 5f shell has several states in r²SCAN, and a calculation can end in one that is up to 0.1 eV per atom above the lowest, with another gap and another ranking of the magnetic orders.", "The moments on neptunium are the spins alone, without the orbital moment, which opposes the spin and is usually as large or larger. The real moments on neptunium, and their order, may be quite different, or they may vanish.", "r²SCAN puts the filled 5f levels of neptunium too high and the empty ones too low, so the real gap may be much wider than r²SCAN's, as it was by 1.5 to 2 eV in our tests of three dioxides."], "caution": "Some of these results are doubtful; see the notes after them.", "structure": {"cell": {"a": 8.384, "c": 7.048}, "sites": [["Cs", "2d", "1/3", "2/3", 0.2514], ["Ag", "1a", 0, 0, 0], ["Np", "1b", 0, 0, 0.5], ["I", "6i", 0.1731, 0.8269, 0.756]], "relaxed_in": "r²SCAN+rVV10", "starting_structure": "a calculated one from the Alexandria database"}, "values": {"magnetic_order": "ferromagnetic", "kind_of_order_is_decided_in_this_method": false, "net_moment_μB_per_formula_unit": 4.0, "magnetisation_T": 0.11, "site_moments_μB": {"Np": 3.82}, "with_spin_orbit": {"sizes_of_spin_moments_μB": {"Np": 3.69}, "net_spin_moment_μB_per_formula_unit": 3.88}, "without_it_on_the_same_k_points": {"sizes_of_spin_moments_μB": {"Np": 3.82}, "net_spin_moment_μB_per_formula_unit": 4.0}, "list_of_orders": [{"order": "spins opposed in none of the Np–Np pairs at 7.05 Å and 2/3 at 8.38 Å", "energy_meV_per_magnetic_atom": -0.2}, {"order": "spins opposed in all of the Np–Np pairs at 7.05 Å and 2/3 at 8.38 Å", "energy_meV_per_magnetic_atom": 0.0}, {"order": "parallel spins", "energy_meV_per_magnetic_atom": 0}, {"order": "spins opposed in all of the Np–Np pairs at 7.05 Å and none at 8.38 Å", "energy_meV_per_magnetic_atom": 0.2}]}, "ground_state": {"method": "r²SCAN+rVV10", "program": "dft", "energy_above_hull_meV_per_atom": 0}, "notes_on_the_results": {"notes": ["By their coarse meshes of k-points, the list's energies can be several meV off.", "The magnetic order is undecided, since the lowest states are too close to rank with confidence. One of them has opposed spins and no net moment, and the values are for another. The spins lie 7.0 Å or more apart and hardly couple, so they would be paramagnetic at all but the lowest temperatures.", "No state is clearly lower than this one, of those found from four collinear starts. The list's distances and energies, per Np, are from rougher runs with fewer k-points, on the structure relaxed from parallel spins. With the full k-points, and relaxed only where that promised a gain, the best other state lies 0.2 meV per Np lower. That is so slight that parallel spins are shown by convention."]}}